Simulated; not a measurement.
{"formula": "GeO2", "space_group": "P3_121", "property": "a dopant's or impurity's charge states, levels and formation energy", "of": {"defect": "Pb on Ge's site"}, "series": ["Guests on Ge's site in GeO2 (P3_121)", "Pb on Ge's site in different crystals"], "results": {"r²SCAN": {"method": {"name": "r²SCAN supercell at one k-point, searched from several starting structures in PBEsol, corrected for its size, and set against HSE06's band edges, with the energies of the states that are stable or nearly so from a larger supercell of 162 atoms", "program": "VASP 6.6.1 for the supercells and the alignment of the band edges, and our DFT code for the host's permittivities, gap in HSE06 and competing phases, with our own scripts for the search, the relaxations and the size correction", "known_error": "As it's run here, against 16 measured levels of s and p elements on a site (12 in Si or Ge), this method was 0.09 eV off on average, or 7% of the gap (34% at worst), where guessing mid-gap is 31% off. That passed our mark. It gave no value for 2 more. The tests of the method as it's run here weren't blind: the calculation, and our rules for which values count, were refined after results on those cases had been seen, though nothing was fitted to them. Localised holes have come out as much as 0.8 eV too deep, which for Zn in Ga₂O₃ was 108% of the measured depth. Formation energies were checked only for 8 interstitial 3d metals in Si, and were 0.43 eV (16%) from measured ones on average, and mostly too low.", "formation_energies": "They are VASP's, all raised by 0.10 eV, which is our DFT code's difference from it on single points at a charge of 0, each with its own elements. That is because VASP's PAW files here are lighter."}, "values": {"host_band_gap_in_HSE06_eV": 5.49, "stable_charges": [1, 0, -2], "transition_levels": [{"charges": "+1/0", "rests_on": "the carrier's orbital in the distorted cell without it, which avoids self-interaction", "above_valence_band_eV": 1.14, "below_conduction_band_eV": 4.34, "kind": "hole localised at the defect"}, {"charges": "0/-2", "above_valence_band_eV": 4.16, "below_conduction_band_eV": 1.33}], "formation_energy_with_fermi_level_at_valence_band_top_eV": {"+2": 1.42, "+1": 1.24, "0": 2.38, "-1": 6.76, "-2": 10.7}, "formation_energy_with_fermi_level_in_mid_gap_eV": 2.38, "growth_for_these_energies": {"favours_the_defect": "most", "chemical_potentials_from_elements_at_0_K_eV": {"Pb": -1.85, "Ge": -3.08}, "in_equilibrium_with": ["O₂ gas at 1000 K and 1 bar", "solid PbGeO₃ from the Materials Project"]}, "unpaired_electrons": {"+1": 1, "0": 0, "-2": 0}, "capture_of_a_carrier": {"charge_before": -2, "captures": "hole", "zero_phonon_line_eV": 3.95, "relaxation_energy_eV": 1.13, "mean_phonon_energy_meV": 44, "huang_rhys_factor": null, "classical_barrier_to_nonradiative_capture_eV": 1.75, "emission_peak_if_radiative_eV": 2.81, "emission_width_at_300_K_eV": 0.63}}, "bader_charges": {"method": "Bader's partition of r²SCAN's density in our DFT code, on VASP's structures and spins, in units of e. They are usually much smaller than formal charges.", "by_the_cell's_charge": {"0": {"guest": 2.13, "atom_that_it_replaces": 2.53, "nearest_neighbours": [{"element": "O", "count": 4, "mean_charge": -1.14, "in_the_perfect_crystal": -1.27}]}, "−2": {"guest": 1.43, "atom_that_it_replaces": 2.53, "nearest_neighbours": [{"element": "O", "count": 3, "mean_charge": -1.25, "in_the_perfect_crystal": -1.27}]}}}, "second_code": {"method": "Our DFT code repeated the stable states in r²SCAN as single points on VASP's structures and spins, with its own PAW files and its own energies of the elements. It then searched each for a lower electronic state, with the spin free and the atoms held. The structures, the band edges, any change in a larger supercell and any hydrogen-like estimate are taken from the first calculation, so those aren't checked. For a localised carrier only the closed shell at its structure was repeated, since its energy is taken from that.", "levels_above_valence_band": {"(+1/0)": {"VASP_eV": 1.14, "dft_eV": 1.09, "difference_as_percent_of_the_gap": -0.9}, "(0/−2)": {"VASP_eV": 4.16, "dft_eV": 4.21, "difference_as_percent_of_the_gap": 0.9}}, "formation_energy_from_the_elements_in_mid_gap": {"VASP_eV": 3.51, "dft_eV": 3.61, "difference_as_percent": 2.7}, "search_by_charge": {"0": "It found no state more than 0.05 eV lower.", "−2": "It found no state more than 0.05 eV lower."}}, "g0w0": {"method": "Our DFT code ran G₀W₀ from r²SCAN, without spin–orbit coupling, on the host's own cell, with a k-mesh of 3×3×3, and on the defect's closed shells, with the supercell's 72 sites and one k-point. A closed shell's quasiparticle gives the level with the atoms held, and our own code corrects that for the cell's size, taking its charge as a point. VASP's energy of the relaxation that follows is added where an electron leaves, and subtracted where one arrives. A level that takes several electrons at once is the mean of its steps. These levels weren't converged in the cell's size or checked against measurements, and a d or f level can depend strongly on the functional from which G₀W₀ starts.", "host's_gap_eV": 6.73, "levels": {"(0/−2)": {"r²SCAN's_level_as_percent_of_HSE06's_gap": 76, "G₀W₀'s_level_above_its_valence_band_eV": 4.78, "as_percent_of_its_gap": 71, "steps": [{"from_charge": 0, "to_charge": -1, "G₀W₀'s_level_with_the_atoms_held_eV": 5.85, "r²SCAN's_relaxation_energy_eV": 0.79, "change_in_a_larger_supercell_eV": 0.02}, {"from_charge": -2, "to_charge": -1, "G₀W₀'s_level_with_the_atoms_held_eV": 3.53, "r²SCAN's_relaxation_energy_eV": 1.13, "change_in_a_larger_supercell_eV": -0.18}]}}}}, "HSE06": {"method": {"name": "HSE06 supercell at one k-point, with the atoms relaxed from where r²SCAN left them after a search in PBEsol, and corrected for its size, with r²SCAN's changes of energy in a larger supercell of 162 atoms", "program": "Our DFT code, after the semilocal runs in VASP 6.6.1, with our own scripts for the search, the relaxations and the size correction", "known_error": "As it's run here, against 18 measured levels of s and p elements on a site (13 in Si or Ge), this method was 0.08 eV off on average, or 9% of the gap (36% at worst), and mostly too high, where guessing mid-gap is 32% off. That passed our mark. The tests of the method as it's run here weren't blind: the calculation, and our rules for which values count, were refined after results on those cases had been seen, though nothing was fitted to them. It usually binds a localised hole less deeply than the study in r²SCAN does."}, "values": {"host_band_gap_eV": 5.59, "stable_charges": [1, 0, -2], "further_charges_may_be_stable": true, "transition_levels": [{"charges": "+1/0", "above_valence_band_eV": 0.56, "below_conduction_band_eV": 5.02}, {"charges": "0/-2", "above_valence_band_eV": 4.18, "below_conduction_band_eV": 1.4}]}}, "DD-RSH-CAM": {"method": {"name": "DD-RSH-CAM supercell at one k-point, with the atoms relaxed from where r²SCAN left them after a search in PBEsol, and corrected for its size, with r²SCAN's changes of energy in a larger supercell of 162 atoms", "program": "Our DFT code, after the semilocal runs in VASP 6.6.1, with our own scripts for the search, the relaxations and the size correction", "known_error": "As it's run here, against 16 measured levels of s and p elements on a site (13 in Si or Ge), this method was 0.10 eV off on average, or 10% of the gap (42% at worst), and mostly too high, where guessing mid-gap is 31% off. That passed our mark. It gave no value for 2 more. The tests of the method as it's run here weren't blind: the calculation, and our rules for which values count, were refined after results on those cases had been seen, though nothing was fitted to them. Localised holes have come out over 1 eV too deep, which for Li in MgO is over 150% of the measured depth."}, "values": {"host_band_gap_eV": 8.38, "stable_charges": [1, 0, -2], "further_charges_may_be_stable": true, "transition_levels": [{"charges": "+1/0", "above_valence_band_eV": 2.39, "below_conduction_band_eV": 5.98}, {"charges": "0/-2", "above_valence_band_eV": 5.99, "below_conduction_band_eV": 2.39}], "capture_of_a_carrier": {"charge_before": 1, "captures": "electron", "zero_phonon_line_eV": 5.98, "relaxation_energy_eV": 1.99, "mean_phonon_energy_meV": 47, "huang_rhys_factor": 42.6, "classical_barrier_to_nonradiative_capture_eV": 2.0, "emission_peak_if_radiative_eV": 3.99, "emission_width_at_300_K_eV": 0.85}}}}, "agreement": "The functionals r²SCAN, HSE06 and DD-RSH-CAM agree that this defect can turn positive (a donor level) or negative (an acceptor level), and that it is stable at a charge of +1, 0 and −2. A level counts here however deep it is, and needn't dope the crystal. Further charges may be stable in HSE06 and DD-RSH-CAM. Of the levels that can be compared, (+1/0) differs most: r²SCAN, HSE06 and DD-RSH-CAM put it 21%, 10% and 29% of the way up their gaps, and differ by 19% of the gap. These results aren't independent: the hybrids start from r²SCAN's structures and spins, or from each other's, and try no other charge, and r²SCAN takes HSE06's band edges.", "formation_energy_from_the_elements_in_mid_gap": {"about": "The guest comes from its element at 0 K, and any atom that it replaces returns to its own, so no compound limits their chemical potentials. The Fermi level is in the middle of HSE06's gap, and each method has its own lowest charge there. The elements have r²SCAN's structures and magnetic orders in each method, but for weak moments and moves worth under 0.05 eV, and any change that r²SCAN found in a larger supercell is added in each. Unless it's noted otherwise, the r²SCAN and rev-vdW-DF2 values are VASP's, shifted by our DFT code's difference from it on single points in r²SCAN. The HSE06 value comes from the same code and supercells as its levels, with no dispersion forces. The rev-vdW-DF2 value comes from single points in VASP on r²SCAN's structures and spins, at each charge within 0.5 eV of the lowest in r²SCAN. HSE06's and rev-vdW-DF2's formation energies haven't been checked against measurements.", "r²SCAN": {"program": "VASP, shifted towards our DFT code", "charge": 0, "energy_eV": 3.61}, "HSE06": {"program": "our DFT code", "charge": 0, "energy_eV": 4.01, "by_charge_with_fermi_level_at_valence_band_top_eV": {"+1": 3.45, "0": 4.01, "−2": 12.37}}, "rev-vdW-DF2": {"program": "VASP, shifted towards our DFT code", "charge": 0, "energy_eV": 3.28}, "agreement": {"on_the_sign": "they agree", "spread_eV": 0.73, "spread_as_percent_of_the_mean_size": 20}}, "explaining_quantities": {"about": "These are for the first supercell, and the charges that came out stable, except those whose energy is only an estimate. Each functional relaxes from the last one's structure, and stops once it's predicted to gain under 8 meV more (16 in r²SCAN, after its first step), so distances may be a few hundredths of an Å off its own minimum, or still the last one's. One k-point can split bonds that should be equal, by as much as 6% for a soft centre in a narrow gap, and so a splitting of that size doesn't show a real distortion. A guest's move off its site may be false too. Orbitals are Kohn–Sham ones at the supercell's one k-point, which misses the band edges, and count from that functional's own valence-band top with no correction for the cell's charge, so they aren't transition levels. The nearest atoms needn't all be bonded.", "host_band_edges_on_r²SCAN's_structure_with_the_mean_potentials_aligned": {"r²SCAN": {"valence_band_top_eV": 0.0, "conduction_band_bottom_eV": 4.24}, "HSE06": {"valence_band_top_eV": -0.88, "conduction_band_bottom_eV": 4.61}}, "host_static_permittivity_in_r²SCAN_principal_values": [5.9, 5.9, 6.0], "r²SCAN": {"moments_and_shares": "within VASP's atomic spheres", "nearest_atoms_of_the_replaced_atom_Å": {"O": [1.76, 1.76, 1.77, 1.77]}, "by_charge": {"+1": {"nearest_atoms_Å": {"O": [1.98, 2.01, 2.02, 2.3]}, "guest_off_its_site_Å": 0.59, "largest_move_of_a_host_atom_Å": 0.51, "percent_of_the_trapped_carrier_on_the_guest": 0}, "0": {"no_atom_moved_in_this_functional": true, "nearest_atoms_Å": {"O": [2.05, 2.05, 2.06, 2.06]}, "guest_off_its_site_Å": 0.12, "largest_move_of_a_host_atom_Å": 0.38, "the_cell's_moment_μB": 0, "highest_filled_orbital": {"eV": 0.19, "percent_on_the_guest": 1}, "lowest_empty_orbital": {"eV": 3.39, "percent_on_the_guest": 29}}, "-2": {"nearest_atoms_Å": {"O": [2.21, 2.22, 2.28, 2.76]}, "guest_off_its_site_Å": 0.72, "largest_move_of_a_host_atom_Å": 1.59, "the_cell's_moment_μB": 0, "highest_filled_orbital": {"eV": 2.02, "percent_on_the_guest": 30}, "lowest_empty_orbital": {"eV": 4.66, "percent_on_the_guest": 1}}}}, "HSE06": {"moments_and_shares": "Hirshfeld's and Voronoi's, in our DFT code", "nearest_atoms_of_the_replaced_atom_Å": {"O": [1.74, 1.74, 1.74, 1.74]}, "by_charge": {"+2": {"is_settled": false, "nearest_atoms_Å": {"O": [1.93, 1.94, 2.43, 2.57]}, "guest_off_its_site_Å": 1.52, "largest_move_of_a_host_atom_Å": 0.75, "the_cell's_moment_μB": 0, "highest_filled_orbital": {"eV": -0.01, "percent_on_the_guest": 0}, "lowest_empty_orbital": {"eV": 3.62, "percent_on_the_guest": 30}}, "+1": {"nearest_atoms_Å": {"O": [1.97, 1.99, 2.0, 2.36]}, "guest_off_its_site_Å": 0.62, "largest_move_of_a_host_atom_Å": 0.53, "the_cell's_moment_μB": 1, "moment_on_the_guest_μB": 0.01, "highest_filled_orbital": {"eV": -0.03, "percent_on_the_guest": 0}, "lowest_empty_orbital": {"eV": 2.34, "percent_on_the_guest": 1}}, "0": {"nearest_atoms_Å": {"O": [2.01, 2.01, 2.03, 2.03]}, "guest_off_its_site_Å": 0.11, "largest_move_of_a_host_atom_Å": 0.36, "the_cell's_moment_μB": 0, "highest_filled_orbital": {"eV": 0.12, "percent_on_the_guest": 1}, "lowest_empty_orbital": {"eV": 4.99, "percent_on_the_guest": 28}}, "-2": {"nearest_atoms_Å": {"O": [2.17, 2.18, 2.25, 2.91]}, "guest_off_its_site_Å": 0.65, "largest_move_of_a_host_atom_Å": 1.79, "the_cell's_moment_μB": 0, "highest_filled_orbital": {"eV": 2.24, "percent_on_the_guest": 34}, "lowest_empty_orbital": {"eV": 6.2, "percent_on_the_guest": 1}}}}, "DD-RSH-CAM": {"moments_and_shares": "Hirshfeld's and Voronoi's, in our DFT code", "nearest_atoms_of_the_replaced_atom_Å": {"O": [1.71, 1.71, 1.72, 1.72]}, "by_charge": {"+2": {"is_settled": false, "nearest_atoms_Å": {"O": [1.9, 1.9, 2.37, 2.56]}, "guest_off_its_site_Å": 1.54, "largest_move_of_a_host_atom_Å": 0.74, "the_cell's_moment_μB": 0, "highest_filled_orbital": {"eV": -0.01, "percent_on_the_guest": 0}, "lowest_empty_orbital": {"eV": 6.34, "percent_on_the_guest": 32}}, "+1": {"nearest_atoms_Å": {"O": [1.94, 1.96, 1.97, 2.32]}, "guest_off_its_site_Å": 0.61, "largest_move_of_a_host_atom_Å": 0.51, "the_cell's_moment_μB": 1, "moment_on_the_guest_μB": 0.01, "highest_filled_orbital": {"eV": -0.04, "percent_on_the_guest": 0}, "lowest_empty_orbital": {"eV": 5.81, "percent_on_the_guest": 1}}, "0": {"nearest_atoms_Å": {"O": [1.99, 1.99, 1.99, 2.0]}, "guest_off_its_site_Å": 0.09, "largest_move_of_a_host_atom_Å": 0.35, "the_cell's_moment_μB": 0, "highest_filled_orbital": {"eV": 0.12, "percent_on_the_guest": 2}, "lowest_empty_orbital": {"eV": 7.76, "percent_on_the_guest": 30}}, "-2": {"nearest_atoms_Å": {"O": [2.13, 2.15, 2.21, 2.96]}, "guest_off_its_site_Å": 0.65, "largest_move_of_a_host_atom_Å": 1.87, "the_cell's_moment_μB": 0, "highest_filled_orbital": {"eV": 3.05, "percent_on_the_guest": 43}, "lowest_empty_orbital": {"eV": 9.03, "percent_on_the_guest": 1}}}}}, "structure": {"host": {"relaxed_in": "r²SCAN", "relaxed_by": "our DFT code", "cell": {"a": 4.988, "c": 5.674}, "sites": [["Ge", "3a", 0.4511, 0, "1/3"], ["O", "6c", 0.093, 0.6968, 0.4232]], "starting_structure": "a measured one from the Crystallography Open Database"}, "defect_in_r²SCAN": {"supercell_vectors_Å": [[-4.988, -8.639, 0.0], [-9.975, 0.0, 0.0], [0.0, 0.0, -11.349]], "the_16_nearest_atoms_from_the_guest_by_charge_Å": {"+1": [["O", -1.03, 1.36, -0.99], ["O", -0.87, -1.8, 0.2], ["O", 1.66, 0.03, 1.16], ["O", 1.38, -0.59, -1.74], ["O", -1.17, 1.45, 1.89], ["O", 1.87, 2.59, 0.14], ["Ge", 2.22, 1.66, 1.6], ["Ge", -0.53, -2.82, 1.62], ["Ge", -0.55, 2.34, -2.41], ["O", -1.28, -2.0, -2.69], ["O", -3.45, 0.16, 0.99], ["Ge", -2.91, 1.75, 1.5], ["O", 1.85, -3.12, -0.81], ["O", 1.18, -2.93, 2.02], ["Ge", 2.06, -2.2, -2.28], ["O", 1.17, 2.41, -2.74]], "0": [["O", -1.21, -1.57, 0.54], ["O", -1.22, 1.56, -0.55], ["O", 1.26, 0.24, 1.62], ["O", 1.24, -0.26, -1.63], ["O", -1.5, 1.74, 2.3], ["O", 1.58, 2.8, 0.5], ["O", 1.57, -2.82, -0.51], ["O", -1.51, -1.77, -2.31], ["Ge", 1.84, 1.85, 1.98], ["Ge", 1.83, -1.88, -1.99], ["Ge", -0.84, 2.53, -1.97], ["Ge", -0.84, -2.55, 1.96], ["O", 0.87, 2.65, -2.36], ["O", 0.87, -2.68, 2.35], ["O", -3.78, 0.42, 1.37], ["O", -3.78, -0.44, -1.38]], "-2": [["O", 1.63, -0.44, -1.42], ["O", -0.56, -2.1, 0.48], ["O", 1.55, -0.07, 1.66], ["O", -1.05, 2.48, -0.62], ["O", -1.03, 1.57, 2.33], ["O", -1.03, -2.01, -2.28], ["O", 2.18, 2.48, 0.57], ["Ge", 2.3, 1.43, 2.01], ["Ge", -0.24, -2.86, 1.98], ["O", -3.19, 0.25, 1.41], ["O", -3.2, -0.74, -1.23], ["Ge", 2.29, -1.98, -1.78], ["Ge", -0.33, 2.83, -2.21], ["O", 1.4, 2.54, -2.37], ["Ge", -2.74, 1.88, 1.93], ["O", -1.05, 1.64, -3.31]]}}}, "notes": {"on all the methods": ["Charges from +2 to −2 were calculated, in a supercell of 72 atoms whose images lie 10.0 Å apart. There, at one mean-value k-point, away from Γ, VASP relaxed 61 defect structures with PBEsol, and then, with r²SCAN, the best at each charge that the defect held. A relaxation stops, often at its first step in the second functional, once it is predicted to gain under 4 meV more in the first or 8 meV in the second (16 after its first step), and that gain is counted. One that runs out of steps may have up to 50 meV left. The size correction (after Kumagai and Oba) uses a static permittivity of 5.9 to 6.0 by axis. Of the structures in PBEsol, 32 began from random distortions, at charges of +2, 0, −1 and −2, and 16 of these came to no usable end. Where PBEsol left other forms near the best there, the lowest few were relaxed in r²SCAN too. Last, four in PBEsol began from the best structure of a nearby charge. That stage, with its finds carried to nearby charges, lowered the first supercell's own state by 0.34 eV at −2.", "An electron that might trap itself beside it wasn't sought.", "Only the nearest neighbours are listed, so longer bonds may be left out.", "Every value leaves out spin–orbit coupling, which in r²SCAN hardly changes the host's gap.", "The host was relaxed with its symmetry kept. On a coarser k-mesh that both codes took, VASP's gap with the supercell's PAW files differs from our DFT code's in HSE06 by −0.032 eV (−0.6%), and in DD-RSH-CAM by −0.039 eV (−0.5%).", "DD-RSH-CAM's share of exact exchange comes from the electronic permittivity in r²SCAN, and wasn't made self-consistent. Fitted to the screening in the random-phase approximation on r²SCAN's bands, its inverse range is 1.37 Å⁻¹.", "The search can still miss a lower structure. In 91 settled defects of a random sample, twelve further random starting structures at each charge that they held lowered the least energy at some Fermi level by over 0.1 eV in 11, in r²SCAN's first supercell. The median of those falls was 0.4 eV (17% of the gap), and the largest 1.9 eV. Counting unstable charges too, 27 of 424 states fell by over 0.1 eV. This record's values include no such further random structures.", "At a charge of −2, the stage with random starts replaced the search's earlier state, for a gain of under 0.5 eV. That earlier state didn't go on to any larger supercell or hybrid, where it could be the lower. ", "To scale any error here, 0.1 eV is 1.8% of this crystal's gap in HSE06. The tests and other runs of ours that the methods' notes cite mostly used earlier builds of the programs."], "on r²SCAN": ["Aligned by the mean electrostatic potential, HSE06's valence-band top lies 0.88 eV below r²SCAN's, and its conduction-band bottom 0.37 eV above r²SCAN's, whose gap is 4.24 eV with the supercell's settings. Unless it is said below, a deep level stays put while those edges move, so its depth changes by that edge's shift.", "With r²SCAN, VASP also relaxed the states that are stable or nearly so in a larger supercell, of 162 atoms whose images lie 14.3 Å apart, and corrected them likewise. That changed their energies by +0.02 eV at +2, +0.02 eV at +1 with the hole trapped, +0.01 eV at 0, +0.03 eV at −1 and −0.16 eV at −2. The results include those changes, while the structures and the relaxation that follows a capture are the first cell's. Any other charge takes the change of the nearest one that was repeated without a trapped carrier. Counting from the valence-band top, the first cell alone gave (+1/0) at 1.15 eV; (0/−2) at 4.24 eV.", "At the level (+1/0) the hole is localised on a single O (one with 1 Ge and 1 Pb neighbours). Its energy is taken from the orbital that it empties, in the distorted cell with that orbital filled, since r²SCAN would spread it out, and moves with the valence-band top from r²SCAN to HSE06. The level (0/−2) takes more than one electron at once (negative U), and there the charge −1 lies 0.21 eV higher.", "At a charge of 0, it has 4 O at 2.06 Å, where Ge had 4 O at 1.75 Å. At a charge of −2, it has 3 O at 2.21 to 2.28 Å, where Ge had 4 O at 1.75 Å (of which 1 O is now 2.76 Å away), and lies 0.7 Å off the site, and one O atom has moved 1.6 Å away from the defect's site. At a charge of +1 the defect has the localised hole. 86% of its orbital is on one O. The O's bond to Ge, of 1.76 Å, lengthens by 0.07 Å, and its bond to Pb, of 2.06 Å, lengthens by 0.24 Å. The angle between those two bonds opens from 119° to 132°.", "At a charge of +2 it or the atoms near it can rearrange, but the best such structure that was found misses being stable by 0.18 eV where it comes nearest: it has 2 O at 1.97 Å, where Ge had 4 O at 1.75 Å (of which 2 O are now 2.55 to 2.70 Å away), and lies 1.5 Å off the site, and 3 O atoms have moved 0.7 Å off their sites, and two O have formed a bond of 1.49 Å.", "At a charge of −2 the defect can capture a hole from the valence-band top, which frees 3.95 eV. The atoms then move, by 12.6 amu^½ Å in mass-weighted distance, and give 1.13 eV to phonons, so the emission peaks at 2.81 eV. Of that relaxation, 0.21 eV is the correction for the cell's size, mostly for the ions' polarisation beyond it. The motion and its forces are only those within the cell. By the forces that set off that motion, the phonons' mean energy is 44 meV. That makes the band 0.53 eV wide at half its height in the cold, and 0.63 eV at 300 K. The two states' parabolas cross 1.8 eV up, which is the classical barrier to capture without light. Any error in HSE06's gap passes into these energies. This capture is at the level (−1/−2), 3.95 eV above the valence-band top and 1.54 eV below the conduction-band bottom. That isn't among the levels above, since the state at a charge of −1 misses being stable by 0.21 eV where it comes nearest. In that state, with one unpaired electron and 91% of the atoms' spin on one Pb and four O, it has 4 O at 2.19 Å, where Ge had 4 O at 1.75 Å. Stiff modes rule the phonons' mean energy, and far softer ones the atoms' motion, so that Huang–Rhys factor can't be trusted. The hole is taken from its band's edge, though by this method it first traps itself in this crystal, by 0.81 eV, which would lower the zero-phonon line by as much. In our tests of an earlier version of this method in GaN, emission peaks were 0.15 to 0.9 eV too low, or 4 to 26% of its gap.", "At a charge of −2 at least one starting structure didn't settle, or moved atoms too far out for this cell, and is left out. Spin–orbit coupling is left out, and could move a level in the 6p shell of Pb by half an eV or more, though hardly one in its 6s shell.", "By this method a hole also traps itself in the perfect crystal, by 0.81 eV, so no more than the rest of its depth binds it to the defect.", "O₂ is taken as no richer than at 1000 K and 1 bar, and all else is at 0 K. With the Fermi level less than 0.13 eV below the conduction-band bottom its energy is below zero, so it would form until it had pushed the Fermi level back.", "The supercell's shape and volume were held, and the strain around this Pb reaches its images, so the formation energies may be too high or too low.", "HSE06 often makes so wide a gap too narrow, by a few tenths of an eV or, in the widest, by over 2 eV, so levels may lie further from one edge or both than is given, and one just inside the true gap may be missed. The edges' error also passes into the formation energies of charged states, and of those with a shallow or localised carrier.", "The chemical potentials rest on energies at 0 K in r²SCAN, by our DFT code, of the elements, the host and any competing phases, each relaxed within its symmetry and searched for lower magnetic states in small cells. Those phases were picked from lists of known and predicted crystals by earlier calculations and learned potentials' estimates, so one may have been missed. Unmeasured cells that seem to be only the host with a little of the guest weren't counted.", "By these energies, which may misrank them, this crystal lies at least 57 meV per atom above another form of its formula. Competing phases that are at least four fifths that formula were raised by as much for that part of their atoms, or that difference would count many times over."], "on HSE06": ["Our DFT code then relaxed the perfect cell and six of the defect's structures in HSE06, on the same lattice. The perfect cell's atoms moved by up to 0.06 Å, which gained 0.86 eV, and the defect's structures were given the same moves beforehand. The valence-band top and the gap of 5.58 eV are HSE06's by our DFT code for the crystal's own cell, whose atoms were relaxed likewise, but on a k-mesh and with its symmetry kept. That widened the gap by 0.10 eV.", "At a charge of +2, some of the holes are in a bond between the host's own O atoms. In HSE06 the lowest such bond that we found in the perfect crystal, calculated likewise, has its own level (+2/0) 0.27 eV above the valence-band top. The defect's state in HSE06 lies only 0.06 eV lower than it would with such holes in such bonds far away, so they are taken as the host's, and that method counts no charge from +2 up. Whether a charge more positive than +1 is stable isn't known.", "At each structure's end our DFT code searched for a lower electronic state, with the net spin free. The atoms were held in that search, so it can miss a state that is lower only once they have moved. For the states that count it found none more than 0.03 eV lower.", "With r²SCAN, VASP also relaxed the states that are stable or nearly so in a larger supercell, of 162 atoms whose images lie 14.3 Å apart, and corrected them likewise. That changed their energies by +0.02 eV at +2, +0.02 eV at +1, +0.01 eV at 0, +0.03 eV at −1 and −0.16 eV at −2. HSE06 wasn't run in that cell, and its energies at those charges are given the same changes. Any other charge takes the change of the nearest one that was repeated without a trapped carrier. Where its own hole is spread and not trapped, that state takes the change of the one without it.", "As the Fermi level rises through the gap, the defect's charge seems to go from +2 to +1, then 0, then −2. (+2/+1) isn't settled, and came out 0.03 eV above the valence-band top and 5.55 eV below the conduction-band bottom. (+1/0) lies 0.56 eV above the valence-band top and 5.02 eV below the conduction-band bottom. (0/−2) lies 4.18 eV above the valence-band top and 1.40 eV below the conduction-band bottom. It takes more than one electron at once (negative U), and there the charge −1 lies 0.41 eV higher.", "Counting from the valence-band top, the study from r²SCAN's energies, in HSE06's gap of 5.49 eV on r²SCAN's structure, has (+1/0) at 1.14 eV; (0/−2) at 4.16 eV. That study's energy at a charge of +1 isn't plain r²SCAN's, whose self-interaction tends to spread a carrier. The trapped hole's energy is taken from its orbital, as calculated in the same structure without that carrier.", "At a charge of 0, it has 4 O at 2.02 Å, where Ge had 4 O at 1.72 Å. At a charge of +1, with one unpaired electron and 89% of the atoms' spin on one O, it has 4 O at 1.97 to 2.36 Å, where Ge had 4 O at 1.72 Å, and lies 0.6 Å off the site. At a charge of +2, it has 2 O at 1.93 Å, where Ge had 4 O at 1.72 Å (of which 2 O are now 2.57 to 2.72 Å away), and lies 1.5 Å off the site, and 3 O atoms have moved 0.7 Å off their sites, and two O have formed a bond of 1.47 Å. At a charge of −2, it has 3 O at 2.17 to 2.25 Å, where Ge had 4 O at 1.72 Å (of which 1 O is now 2.91 Å away), and lies 0.7 Å off the site, and 2 O atoms have moved 1.4 to 1.8 Å away from the defect's site.", "The defect's own relaxation in HSE06 gained 0.12 eV at +2, 0.07 eV at +1, 0.03 eV at 0, 0.04 eV at −1 and 0.37 eV at −2. With self-interaction taken out, the study in r²SCAN traps a hole 1.14 eV from the valence-band top, at a charge of +1. Methods can differ by half an eV or more on such a carrier, even on one structure.", "The following capture's numbers are only for information, and aren't settled, since one of its two states isn't counted as stable. At a charge of −2 the defect can capture a hole from the valence-band top, which frees 3.78 eV. The atoms then move, by 13.4 amu^½ Å in mass-weighted distance, and give 1.35 eV to phonons, so the emission peaks at 2.43 eV. Of that relaxation, 0.15 eV is the correction for the cell's size, mostly for the ions' polarisation beyond it. The motion and its forces are only those within the cell. Any error in HSE06's gap passes into these energies. So this capture's relaxation may include a step from one well to another, which one pair of parabolas doesn't describe, and no phonon energy, Huang–Rhys factor, barrier or width is given. This capture is at the level (−1/−2), 3.78 eV above the valence-band top and 1.81 eV below the conduction-band bottom. That isn't among the levels above, since the state at a charge of −1 misses being stable by 0.41 eV where it comes nearest. In that state, with one unpaired electron and 88% of the atoms' spin on one Pb and four O, it has 4 O at 2.16 Å, where Ge had 4 O at 1.72 Å.", "At a charge of −2 at least one starting structure didn't settle, or moved atoms too far out for this cell, and is left out. Spin–orbit coupling is left out, and could move a level in the 6p shell of Pb by half an eV or more, though hardly one in its 6s shell. That near the valence-band top, and at so high a charge, (+2/+1) may not lie in the gap at all, given the error of the correction for the cell's size.", "HSE06 often makes so wide a gap too narrow, by a few tenths of an eV or, in the widest, by over 2 eV, so levels may lie further from one edge or both than is given, and one just inside the true gap may be missed.", "The search can miss holes that are trapped on separate anions, and the hybrid was given a further start for them only where its notes say so, on one choice of atoms. So a state with several holes may lie lower than any here, by some tenths of an eV or more, which would move or add levels on the valence band's side.", "This Pb has no valence electron left to give once the defect's charge is 0, so at +2 the further holes are on the host's atoms."], "on DD-RSH-CAM": ["Our DFT code then relaxed the perfect cell and six of the defect's structures in DD-RSH-CAM, on the same lattice. The perfect cell's atoms moved by up to 0.12 Å, which gained 3.44 eV, and the defect's structures were given the same moves beforehand. The valence-band top and the gap of 8.38 eV are DD-RSH-CAM's by our DFT code for the crystal's own cell, whose atoms were relaxed likewise, but on a k-mesh and with its symmetry kept. That widened the gap by 0.43 eV. DD-RSH-CAM's share of exact exchange falls from 100% at short range to 34% at long range, which is the inverse of the crystal's electronic permittivity, and is half way between at 0.3 Å.", "At a charge of +2, some of the holes are in a bond between the host's own O atoms. In DD-RSH-CAM the lowest such bond that we found in the perfect crystal, calculated likewise, has its own level (+2/0) 1.80 eV above the valence-band top. The defect's state in DD-RSH-CAM lies 0.28 eV higher than it would with such holes in such bonds far away, so they are taken as the host's, and that method counts no charge from +2 up. Whether a charge more positive than +1 is stable isn't known.", "At each structure's end our DFT code searched for a lower electronic state, with the net spin free. The atoms were held in that search, so it can miss a state that is lower only once they have moved. For the states that count it found none more than 0.03 eV lower.", "With r²SCAN, VASP also relaxed the states that are stable or nearly so in a larger supercell, of 162 atoms whose images lie 14.3 Å apart, and corrected them likewise. That changed their energies by +0.02 eV at +2, +0.02 eV at +1, +0.01 eV at 0, +0.03 eV at −1 and −0.16 eV at −2. DD-RSH-CAM wasn't run in that cell, and its energies at those charges are given the same changes. Any other charge takes the change of the nearest one that was repeated without a trapped carrier. Where its own hole is spread and not trapped, that state takes the change of the one without it.", "As the Fermi level rises through the gap, the defect's charge seems to go from +2 to +1, then 0, then −2. (+2/+1) isn't settled, and came out 0.93 eV above the valence-band top and 7.45 eV below the conduction-band bottom. (+1/0) lies 2.39 eV above the valence-band top and 5.98 eV below the conduction-band bottom. (0/−2) lies 5.99 eV above the valence-band top and 2.39 eV below the conduction-band bottom. It takes more than one electron at once (negative U), and there the charge −1 lies 0.58 eV higher.", "Counting from the valence-band top, the study from r²SCAN's energies, in HSE06's gap of 5.5 eV, has (+1/0) at 1.14 eV; (0/−2) at 4.16 eV. That puts (+1/0) 4.34 eV and (0/−2) 1.33 eV below HSE06's conduction-band bottom. That study's energy at a charge of +1 isn't plain r²SCAN's, whose self-interaction tends to spread a carrier. The trapped hole's energy is taken from its orbital, as calculated in the same structure without that carrier.", "At a charge of 0, it has 4 O at 1.99 Å, where Ge had 4 O at 1.70 Å. At a charge of +1, with one unpaired electron and 92% of the atoms' spin on one O, it has 4 O at 1.94 to 2.32 Å, where Ge had 4 O at 1.70 Å, and lies 0.6 Å off the site. At a charge of +2, it has 2 O at 1.90 Å, where Ge had 4 O at 1.70 Å (of which 2 O are now 2.56 to 2.72 Å away), and lies 1.5 Å off the site, and 4 O atoms have moved 0.6 to 0.7 Å off their sites, and two O have formed a bond of 1.44 Å. At a charge of −2, it has 3 O at 2.13 to 2.21 Å, where Ge had 4 O at 1.70 Å (of which 1 O is now 2.96 Å away), and lies 0.6 Å off the site, and 2 O atoms have moved 1.5 to 1.9 Å away from the defect's site.", "The defect's own relaxation in DD-RSH-CAM gained 0.40 eV at +2, 0.13 eV at +1, 0.07 eV at 0, 0.13 eV at −1 and 0.92 eV at −2. With self-interaction taken out, the study in r²SCAN traps a hole 1.14 eV from the valence-band top, at a charge of +1. Methods can differ by half an eV or more on such a carrier, even on one structure.", "At a charge of +1 the defect can capture an electron from the conduction-band bottom, which frees 5.98 eV. The atoms then move, by 8.2 amu^½ Å in mass-weighted distance, and give 1.99 eV to phonons, so the emission peaks at 3.99 eV. Of that relaxation, 0.34 eV is the correction for the cell's size, mostly for the ions' polarisation beyond it. The motion and its forces are only those within the cell. By the forces that set off that motion, the phonons' mean energy is 47 meV, and so the Huang–Rhys factor is 43. That makes the band 0.72 eV wide at half its height in the cold, and 0.85 eV at 300 K. The two states' parabolas cross 2.0 eV up, which is the classical barrier to capture without light. Any error in DD-RSH-CAM's gap passes into these energies. Stiff modes rule the phonons' mean energy, so the Huang–Rhys factor is a lower bound. This hybrid's light, as it's calculated here, wasn't checked against measurement.", "At a charge of −2 at least one starting structure didn't settle, or moved atoms too far out for this cell, and is left out. Spin–orbit coupling is left out, and could move a level in the 6p shell of Pb by half an eV or more, though hardly one in its 6s shell.", "In our tests on oxides of Zn, Cd or main-group metals, DD-RSH-CAM's gap was usually wider than the measured one, in nine of them by 0.7 eV on average. So this gap may be too wide, and levels may lie nearer one edge or both than is given.", "The search can miss holes that are trapped on separate anions, and the hybrid was given a further start for them only where its notes say so, on one choice of atoms. So a state with several holes may lie lower than any here, by some tenths of an eV or more, which would move or add levels on the valence band's side.", "This Pb has no valence electron left to give once the defect's charge is 0, so at +2 the further holes are on the host's atoms."]}, "run_times": ["HSE06 single point, with a search for lower states, in our DFT code, 2 runs (72 atoms): 205 to 579 s each on 8 vCPUs (AMD EPYC, Intel Xeon).", "HSE06 relaxation, with a search for lower states, in our DFT code, 8 runs (72 atoms): 194 to 5,630 s each on 8 vCPUs (AMD EPYC, Intel Xeon).", "HSE06 band edges of the host in our DFT code (9 atoms): 13 s on 16 vCPUs (AMD EPYC).", "HSE06 relaxation of the host's own cell in our DFT code (9 atoms): 27 s on 8 vCPUs (AMD EPYC).", "HSE06 band edges of the host in our DFT code (9 atoms): 71 s on 8 vCPUs (Intel Xeon).", "DD-RSH-CAM single point, with a search for lower states, in our DFT code, 2 runs (72 atoms): 363 to 464 s each on 8 vCPUs (AMD EPYC, Intel Xeon).", "DD-RSH-CAM relaxation, with a search for lower states, in our DFT code, 8 runs (72 atoms): 320 to 3,718 s each on 8 vCPUs (AMD EPYC, Intel Xeon).", "DD-RSH-CAM band edges of the host in our DFT code (9 atoms): 24 s on 16 vCPUs (AMD EPYC).", "DD-RSH-CAM relaxation of the host's own cell in our DFT code (9 atoms): 123 s on 8 vCPUs (Intel Xeon).", "DD-RSH-CAM band edges of the host in our DFT code (9 atoms): 52 s on 8 vCPUs (Intel Xeon).", "HSE06 single point of a reference in our DFT code, 2 runs (1 to 2 atoms): 18 to 20 s each on 8 vCPUs (AMD EPYC).", "r²SCAN single point, with a search for lower states, in our DFT code, 4 runs (72 atoms): 39 to 94 s each on 8 vCPUs (AMD EPYC, Intel Xeon).", "r²SCAN single point of a reference in our DFT code, 2 runs (1 to 2 atoms): 4 s each on 8 vCPUs (AMD EPYC).", "G₀W₀ of the host in our DFT code (9 atoms): 6 s on 16 vCPUs (AMD EPYC).", "G₀W₀ of a doped supercell in our DFT code, 2 runs (72 atoms): 77 to 232 s each on 16 vCPUs (Intel Xeon)."]}